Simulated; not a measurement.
{"property": "XPS core-level shifts at a defect", "host": "zinc-blende GaP", "formula": "GaP", "space_group": "F-43m", "defect": "Te on a site of P", "symbol": "Te_P(+1)", "charge": 1, "series": ["Core-level shifts of the host's atoms around a guest on a site of P in zinc-blende GaP"], "method": "Every value is calculated by DFT, and not measured, in the plane-wave PAW program VASP 6.6.1. The cell has 216 sites, on a lattice from r²SCAN in our DFT code, with one mean-value k-point, a cutoff of 410 eV, a finer grid for the density than usual and the PAW files Ga_GW, P_GW and Te_GW. The Ga that gets a hole has Ga_d_GW instead, whose d shell is in the valence, both with the hole and without, but not in the relaxation or the table of atoms. The start is the lowest state of this charge in an earlier search of many sites, shapes and spins, in r²SCAN and HSE06. Its relaxation is in the meta-GGA r²SCAN, as a closed shell. That state's bonds, charges and core levels are used to choose at most three atoms, within 5.5 Å of the defect. On that structure, r²SCAN, the screened hybrid HSE06 and the GGA PBEsol give each one's binding energy as the difference of two total energies (ΔSCF), without and with a whole core hole. Its electron leaves the cell, the valence electrons relax, and the atoms and the other core electrons are held. The hole has no spin, and there is no spin–orbit coupling. Such an energy holds a constant of the PAW file, so only its shift is given, from a reference in the same supercell. Our own code aligns each cell with the perfect one by its far atoms' core levels, and takes out the potential of a charged defect's images, as Kumagai and Oba's point charges (Phys. Rev. B 89, 195205) in the crystal's calculated static permittivity. Bader charges are from critic2, with the smooth valence density summed in the whole density's basins, so they can differ from all-electron ones. The warm-ups start from neutral atoms' density, which in a charged cell draws a harmless warning from VASP's mixer (BRMIX).", "definitions": "A positive shift is to a higher binding energy. It's that between two peaks of one sample, with one Fermi level, in the limit of few defects. A defect that moves the Fermi level also moves all the peaks together, which isn't counted. A charged defect's own potential is counted, with no screening by free carriers or by a nearby defect of the other sign. The initial-state part is from the Kohn–Sham core level in the ground state, and the screening part is the rest, which is negative where the electrons screen the hole better than at the reference. The final state is the one that an SCF with a closed shell reached, and there are no satellites, widths or intensities. Few atoms lie beside a dilute defect, so a shift doesn't show that its peak could be seen. A small v is a vacancy.", "lab_check": "This method missed its lab check, whose mark was a mean miss of 25%. On 36 shifts of a host's atom with one or two known bonds changed, r²SCAN's mean miss was 0.63 eV, or 56% of the measured shifts' mean size (59% in HSE06 and 52% in PBEsol). Of the 34 that were measured at 0.3 eV or more, it gave 33 the right sign and 1 almost no shift, but it gave the smaller shift of Si–H in silicon the wrong sign. All are lines of O, C, Si, Ge or As, so no metal's line was checked, and none was measured at a lone defect in a bulk crystal. They are of the same bond at a surface, at an interface or in a film, where its strain, screening and charge differ. Our shift was too large in 13 of the 14 where our defect was charged (mostly O–H), and too small in 15 of the 22 where it was neutral. On 6 shifts between two forms of a guest, mostly in heavily doped or implanted samples, r²SCAN's mean miss was 2.55 eV (89%), with every sign right. Most of that miss is from two shifts in SiO₂ between forms of opposite charge, which it made about 2.5 times too large.", "known_error": "In our tests in r²SCAN, a cell about twice as large moved 35 shifts at 16 charged defects by a mean 0.02 eV (1.5% of their mean size) and at most 0.08, and 12 shifts at 6 neutral ones by a mean 0.04 eV (6%) and at most 0.15, at a deep defect in silicon. A cutoff of 600 eV with harder PAW files for the light elements moved 20 shifts by a mean 0.01 eV (0.7%). Like atoms' core levels in the perfect cells differ by up to 0.04 eV, and mostly by under 0.01, so a shift of under 0.1 eV means little. Searching 61 defects again, with three times the random moves, found a lower state at 7 of their 183 stable charges (4%).", "notes": ["Te's own line isn't given, as this defect is the reference for Te's other forms in this crystal.", "With one k-point, atoms that should be alike beside a deep defect in silicon can differ in their places and shifts, and the most shifted of them is the one given. This host has shown the same error.", "In our tests on a few gas molecules, the frozen core of this PAW file for P made P 2p shifts about 8% larger than all-electron ΔSCF's in PySCF."], "lines": [{"line": "Ga 2p", "atom": "Ga4", "which": "the Ga whose bonds the defect changes most, or one of several such, which is on or near a site of its own, 2.6 Å from the nearest part of the defect", "neighbours_in_r²SCAN": "3 P at 2.33 Å and 1 Te at 2.64 Å", "Bader_charge_in_r²SCAN_e": 0.76, "against": "the line of Ga in the perfect crystal", "shift_eV": {"r²SCAN": 0.52, "HSE06": 0.54, "PBEsol": 0.49}, "agreement_between_methods": "The three methods agree on the sign. They span 0.05 eV, or 10% of their mean size.", "parts_in_r²SCAN_eV": {"initial_state": 0.54, "screening": -0.02}, "alignment_and_images_included_in_r²SCAN_eV": 0.25, "reference_sites_in_r²SCAN": [{"neighbours": "4 P at 2.36 Å", "Bader_charge_e": 0.8}]}, {"line": "P 2p", "atom": "P15", "which": "of the P at and around the defect, the one with the largest initial-state shift, which is on or near a site of its own, 3.9 Å from the nearest part of the defect", "neighbours_in_r²SCAN": "4 Ga at 2.33 to 2.37 Å", "Bader_charge_in_r²SCAN_e": -0.79, "against": "the line of P in the perfect crystal", "shift_eV": {"r²SCAN": 0.33, "HSE06": 0.34, "PBEsol": 0.32}, "agreement_between_methods": "The three methods agree on the sign. They span 0.02 eV, or 6% of their mean size.", "parts_in_r²SCAN_eV": {"initial_state": 0.33, "screening": 0.0}, "alignment_and_images_included_in_r²SCAN_eV": 0.24, "reference_sites_in_r²SCAN": [{"neighbours": "4 Ga at 2.36 Å", "Bader_charge_e": -0.8}]}], "structure_in_r²SCAN": {"shape": "One Te lies on a 4-fold site of P, with 4 Ga at 2.64 Å.", "largest_force_eV_per_Å": 0.01, "triplet_above_the_closed_shell_at_this_structure_and_k_point_eV": 2.1, "nearest_and_most_shifted_atoms": {"columns": "atom, x, y and z (Å from the defect's middle), Bader charge (e), and initial-state shift (eV; Ga 2p and P 2p) from its own site in the perfect crystal, or for one of the defect's own atoms from its reference. The initial-state shifts of Ga are rough here, with the d shell frozen, which has moved them by up to 0.6 eV, or more than their size", "rows": ["Te1 0.000 0.000 0.000 -0.48 –", "Ga2 1.523 -1.523 1.524 +0.76 +0.52", "Ga3 -1.524 1.524 1.523 +0.76 +0.52", "Ga4 1.523 1.525 -1.524 +0.76 +0.52", "Ga5 -1.525 -1.523 -1.525 +0.76 +0.52", "P6 2.764 -2.764 -0.010 -0.79 +0.33", "P7 0.010 -2.764 -2.764 -0.79 +0.33", "P8 2.764 -0.009 -2.764 -0.79 +0.33", "P9 -2.765 -2.764 0.010 -0.79 +0.33", "P10 -0.010 -2.764 2.765 -0.79 +0.33", "P11 -2.765 -0.009 2.764 -0.79 +0.33", "P12 2.764 0.011 2.765 -0.79 +0.33", "P13 2.764 2.765 0.010 -0.79 +0.33", "P14 0.010 2.765 2.764 -0.79 +0.33", "P15 -2.765 0.012 -2.764 -0.79 +0.33", "P16 -0.012 2.765 -2.764 -0.79 +0.33"]}, "primitive_cell_Å": ["2.7260 -2.7260 0.0000", "-2.7260 0.0000 -2.7260", "2.7260 2.7260 0.0000"], "supercell_matrix": [[-3, -6, -3], [-3, 0, 3], [-3, 0, -3]], "nearest_image_Å": 16.4}, "run_times": ["r²SCAN relaxation in VASP, with core levels and a triplet's single point (216 atoms): 816 s on 16 vCPUs (AMD EPYC).", "r²SCAN relaxation of the perfect cell in VASP, with core levels (216 atoms): 505 s on 16 vCPUs (AMD EPYC).", "r²SCAN single point in VASP, and its Bader charges in critic2, 2 runs (216 atoms): 823 to 923 s each on 16 vCPUs (AMD EPYC).", "r²SCAN single points without a core hole and with each, in VASP, from a semilocal warm-up, 4 runs (216 atoms): 912 to 1,099 s each on 16 vCPUs (AMD EPYC, Intel Xeon).", "HSE06 single point without a core hole, in VASP, from a semilocal warm-up, 4 runs (216 atoms): 1,711 to 2,144 s each on 16 vCPUs (AMD EPYC, Intel Xeon).", "HSE06 single point with a core hole, in VASP, from a semilocal warm-up, 4 runs (216 atoms): 1,249 to 2,580 s each on 16 vCPUs (AMD EPYC).", "PBEsol single points without a core hole and with each, in VASP, from a semilocal warm-up, 4 runs (216 atoms): 366 to 544 s each on 16 vCPUs (AMD EPYC, Intel Xeon).", "PBEsol single point without a core hole, in VASP, from a semilocal warm-up (216 atoms): 176 s on 16 vCPUs (Intel Xeon)."]}